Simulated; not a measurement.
{"formula": "Ba2Pd2Sn", "space_group": "C2/c", "property": "relaxed structure and formation energy", "method": {"name": "r²SCAN", "program": "dft", "known_error": "On alloys and other crystals with few anions or none in our tests, it missed measured formation enthalpies by 0.05 eV per atom and volumes by 1.5% on average. Its competing phases and elements may have used any of our builds. Put on one zero, their energies agreed within 0.13 meV per atom in nine of ten, but about one magnetic run in fifty ended in another state."}, "notes": ["A learned potential took the relaxation's first steps, and DFT finished it. No distortion of lower symmetry was looked for, except any that an order of spins or orbitals brings, so the crystal may be unstable against one.", "The values with spin–orbit coupling rest on a further run, with no atom moved. All the others leave it out.", "The hull is built from a list of measured and predicted phases of these elements, in the same method. Most of those were relaxed by a learned potential and then loosely by DFT, which in a few left the potential's cell as it was.", "In our tests the cohesive energies of 22 transition metals missed by 0.4 eV per atom on average, and a compound carries its elements' errors in proportion.", "The states at the Fermi level are averaged over about 0.1 eV.", "The formation energy is relative to bcc Ba, fcc Pd (ferromagnetic in r²SCAN, unlike the real metal; the moments lower that metal by about 10 meV per Pd atom) and grey Sn.", "r²SCAN puts grey tin, the reference for Sn, about 0.1 eV per atom too far below white tin, the metal (against the real difference in Mehl et al., arXiv:2010.07168). So a metal's formation energy can be about 0.1 eV too high for each Sn atom, as our fit to measured intermetallics also finds, with a wide scatter. That changes its energy above the hull only where elemental Sn is a competing phase."], "values": {"formation_energy_eV_per_atom": -0.718, "energy_above_hull_meV_per_atom": 44, "cohesive_energy_eV_per_atom": 3.83, "band_gap_eV": 0.0, "states_at_fermi_level_per_eV_per_atom": 0.65, "unenhanced_sommerfeld_coefficient_mJ_per_K2_per_mol_of_atoms": 1.53, "density_g_per_cm3": 7.18, "volume_Å3_per_atom": 28.05, "magnetic_order": "none", "formation_energy_with_spin_orbit_eV_per_atom": -0.716, "band_gap_with_spin_orbit_eV": 0.0, "states_at_fermi_level_with_spin_orbit_per_eV_per_atom": 0.65, "dimensions_of_bonding": 3, "is_polar": false, "nearest_neighbours_Å": {"Pd–Sn": 2.78, "Ba–Pd": 3.27}, "neighbours": {"Ba": "6 Pd at 3.27 to 3.43 Å, 4 Sn at 3.61 to 3.79 Å and 5 Ba at 3.93 to 4.00 Å", "Pd": "2 Sn at 2.78 and 2.85 Å, 2 Pd at 2.93 and 3.24 Å and 6 Ba at 3.27 to 3.43 Å", "Sn": "4 Pd (2 at 2.78 and 2 at 2.85 Å) and 8 Ba at 3.61 to 3.79 Å [icosahedron]"}, "lowest_mixture_of_other_formulas": [{"formula": "BaPd2", "space_group": "Fd-3m", "share_of_atoms": 0.4, "formation_energy_eV_per_atom": -0.648, "structure_is_from": "the Materials Project"}, {"formula": "BaPdSn", "space_group": "P2_1/c", "share_of_atoms": 0.4, "formation_energy_eV_per_atom": -0.83, "structure_is_from": "OQMD"}, {"formula": "Ba2Sn", "space_group": "Pnma", "share_of_atoms": 0.2, "formation_energy_eV_per_atom": -0.769, "structure_is_from": "the Materials Project"}], "energy_above_that_mixture_meV_per_atom": 27}, "structure": {"cell": {"a": 10.638, "b": 6.248, "c": 8.676, "beta": 103.37}, "sites": [["Ba", "8f", 0.1475, 0.1409, 0.1447], ["Pd", "8f", 0.1312, 0.369, 0.4984], ["Sn", "4e", 0, 0.6239, 0.25]], "relaxed_in": "r²SCAN", "before_relaxation": {"source": "a calculated one from the Alexandria database", "space_group": "C2/c", "cell": {"a": 10.741, "b": 6.313, "c": 8.726, "beta": 103.13}, "sites": [["Ba", "8f", 0.148, 0.1385, 0.146], ["Pd", "8f", 0.1318, 0.3684, 0.4991], ["Sn", "4e", 0, 0.6229, 0.25]]}}, "notes_on_the_results": {"notes": ["The crystal lies 44 meV per atom above another structure of this formula, one built by analogy with a form of Sr₂Pd₂Al, in space group Fdd2. That structure has a formation energy of −0.762 eV per atom and 28.6 Å³ per atom, and is listed with 10 atoms in its primitive cell. On its own mesh of k-points, that structure's gap is zero in r²SCAN.", "The relaxed crystal is itself among the listed phases, one from Alexandria.", "No lower state came from starting with parallel or opposed spins."]}, "run_times": {"relaxation_and_ground_state": ["The learned potential PET-MAD, first guess at the structure, which DFT may not use (10 atoms): 13 s on 4 vCPUs (AMD EPYC).", "r²SCAN single point, 2 runs (10 atoms): 9 s (128 k-points, light settings) and 14 s (30 k-points, spin-polarised) on 4 vCPUs.", "r²SCAN single point, 9 runs: from 10 s to 26 s (both of those: 10 atoms, 128 k-points, spin-polarised, light settings) on 16 vCPUs (Intel Xeon), summing to 2.0 min.", "r²SCAN relaxation (10 atoms, 144 k-points, 5 steps): 14 s on 16 vCPUs (Intel Xeon).", "r²SCAN single point with band energies (10 atoms, 192 k-points, bands at 234 k-points): 17 s on 16 vCPUs (Intel Xeon).", "r²SCAN single point with density of states (10 atoms, 75 k-points, 600-point k-mesh for the density of states): 10 s on 16 vCPUs (Intel Xeon).", "r²SCAN+SOC single point with density of states (10 atoms, 75 k-points, 600-point k-mesh for the density of states): 44 s on 16 vCPUs (Intel Xeon).", "Together these used 58 vCPU-minutes."]}}